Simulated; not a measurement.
{"series": "Core levels after a step on bare Al(111): MoCl₅ loses one Cl after another, the first as it arrives from the gas", "what_changes": "the number of ligands already lost", "about": "These values are gathered from the members' own records, and the series may have further members that aren't given here. A pair of members is compared in the methods that have both. The methods disagree on it if two put it in opposite orders, each by more than any stated margin, and it's otherwise too close to tell if one is within that margin. Signs are counted likewise. A percentage is null where the mean size is within the margin. Agreement between methods doesn't show that they're right.", "quantities": [{"quantity": "Mo 3d5/2 binding energy from the Fermi level, in eV", "methods_and_checks": ["Plane-wave PAW DFT in VASP 6.6.1, as the difference of total energies with and without a core hole, corrected on a surface for the hole's periodic images. Each functional takes the same structure, which r²SCAN+rVV10 in our DFT code relaxed, mostly from a learned potential's proposal. Each element's binding energies are tied to one measured line, so the functionals' agreement on their size shows little, and it's their changes between members that test them. The runs have a frozen core, and on our test molecules r²SCAN's 2p shifts of Al, Si, P and S were on average 6 to 7% larger than all-electron PySCF's, by up to 0.6 eV, and some metals' were off by as large a share or more. A small shift whose initial- and final-state parts nearly cancel can be off by a larger one. A member with unlike atoms of an element gives the sort that its note names. Unless the quantity names an element, that atom can be of another element from one member to the next, as the one that binds comes first. Outside metals each face has its own zero, its vacuum level, so a change of binding energy between faces includes that of their potentials, and spectra wouldn't show it as it stands. Members can differ in their site and coverage, and their own records have the known errors."], "members": [{"member": "0", "note": "3d5/2 of Mo in Cl4Mo, bonded to 4 Cl, and to 4 Al of the surface; its own record has a doubt; its sort is unchecked against measurements", "r²SCAN": 227.87, "RPBE": 227.78, "PBEsol": 227.73}, {"member": "1", "note": "3d5/2 of Mo in Cl3Mo, bonded to 3 Cl, and to 7 Al of the surface; its own record has a doubt; its sort is unchecked against measurements", "r²SCAN": 227.35, "RPBE": 227.33, "PBEsol": 227.33}], "agreement": {"margin": 0.1, "all methods": {"on_each_member's_sign": {"agree": 2, "disagree": 0}, "on_each_pair's_order": {"agree": 1, "disagree": 0}}, "RPBE against r²SCAN": {"on_each_member's_sign": {"agree": 2, "disagree": 0}, "on_each_pair's_order": {"agree": 1, "disagree": 0}, "mean_difference": -0.055, "mean_absolute_difference_as_percent_of_the_mean_size": 0.0, "mean_absolute_difference_in_changes_between_members_as_percent_of_their_mean_size": 13.5}, "PBEsol against r²SCAN": {"on_each_member's_sign": {"agree": 2, "disagree": 0}, "on_each_pair's_order": {"agree": 1, "disagree": 0}, "mean_difference": -0.08, "mean_absolute_difference_as_percent_of_the_mean_size": 0.0, "mean_absolute_difference_in_changes_between_members_as_percent_of_their_mean_size": 23.1}}}, {"quantity": "Cl 2p3/2 binding energy from the Fermi level, in eV", "methods_and_checks": ["Plane-wave PAW DFT in VASP 6.6.1, as the difference of total energies with and without a core hole, corrected on a surface for the hole's periodic images. Each functional takes the same structure, which r²SCAN+rVV10 in our DFT code relaxed, mostly from a learned potential's proposal. Each element's binding energies are tied to one measured line, so the functionals' agreement on their size shows little, and it's their changes between members that test them. The runs have a frozen core, and on our test molecules r²SCAN's 2p shifts of Al, Si, P and S were on average 6 to 7% larger than all-electron PySCF's, by up to 0.6 eV, and some metals' were off by as large a share or more. A small shift whose initial- and final-state parts nearly cancel can be off by a larger one. A member with unlike atoms of an element gives the sort that its note names. Unless the quantity names an element, that atom can be of another element from one member to the next, as the one that binds comes first. Outside metals each face has its own zero, its vacuum level, so a change of binding energy between faces includes that of their potentials, and spectra wouldn't show it as it stands. Members can differ in their site and coverage, and their own records have the known errors."], "members": [{"member": "0", "note": "2p3/2 of Cl, bonded to Al of the surface; its sort is unchecked against measurements", "r²SCAN": 197.98, "RPBE": 198.03, "PBEsol": 198.09}, {"member": "1", "note": "2p3/2 of Cl, bonded to 2 Al of the surface; its own record has a doubt; its sort is unchecked against measurements", "r²SCAN": 199.18, "RPBE": 199.13, "PBEsol": 199.17}], "agreement": {"margin": 0.1, "all methods": {"on_each_member's_sign": {"agree": 2, "disagree": 0}, "on_each_pair's_order": {"agree": 1, "disagree": 0}}, "RPBE against r²SCAN": {"on_each_member's_sign": {"agree": 2, "disagree": 0}, "on_each_pair's_order": {"agree": 1, "disagree": 0}, "mean_difference": 0.0, "mean_absolute_difference_as_percent_of_the_mean_size": 0.0, "mean_absolute_difference_in_changes_between_members_as_percent_of_their_mean_size": 8.3}, "PBEsol against r²SCAN": {"on_each_member's_sign": {"agree": 2, "disagree": 0}, "on_each_pair's_order": {"agree": 1, "disagree": 0}, "mean_difference": 0.05, "mean_absolute_difference_as_percent_of_the_mean_size": 0.0, "mean_absolute_difference_in_changes_between_members_as_percent_of_their_mean_size": 10.0}}}, {"quantity": "shift from the substrate's own line, of a surface atom that the species has changed, in eV", "methods_and_checks": ["Plane-wave PAW DFT in VASP 6.6.1, as the difference of total energies with and without a core hole, corrected on a surface for the hole's periodic images. Each functional takes the same structure, which r²SCAN+rVV10 in our DFT code relaxed, mostly from a learned potential's proposal. Each element's binding energies are tied to one measured line, so the functionals' agreement on their size shows little, and it's their changes between members that test them. The runs have a frozen core, and on our test molecules r²SCAN's 2p shifts of Al, Si, P and S were on average 6 to 7% larger than all-electron PySCF's, by up to 0.6 eV, and some metals' were off by as large a share or more. A small shift whose initial- and final-state parts nearly cancel can be off by a larger one. A member with unlike atoms of an element gives the sort that its note names. Unless the quantity names an element, that atom can be of another element from one member to the next, as the one that binds comes first. Outside metals each face has its own zero, its vacuum level, so a change of binding energy between faces includes that of their potentials, and spectra wouldn't show it as it stands. Members can differ in their site and coverage, and their own records have the known errors."], "members": [{"member": "0", "note": "2p3/2 of surface Al bonded to 6 Al, and to Cl of the species; its sort is unchecked against measurements", "r²SCAN": 0.35, "RPBE": 0.37, "PBEsol": 0.36}, {"member": "1", "note": "2p3/2 of surface Al bonded to 5 Al, and to Cl and Mo of the species; its own record has a doubt; its sort is unchecked against measurements", "r²SCAN": 0.4, "RPBE": 0.41, "PBEsol": 0.43}], "agreement": {"margin": 0.1, "all methods": {"on_each_member's_sign": {"agree": 2, "disagree": 0}, "on_each_pair's_order": {"agree": 0, "disagree": 0, "too_close_to_tell": 1}}, "RPBE against r²SCAN": {"on_each_member's_sign": {"agree": 2, "disagree": 0}, "on_each_pair's_order": {"agree": 0, "disagree": 0, "too_close_to_tell": 1}, "mean_difference": 0.015, "mean_absolute_difference_as_percent_of_the_mean_size": 4.0, "mean_absolute_difference_in_changes_between_members_as_percent_of_their_mean_size": null}, "PBEsol against r²SCAN": {"on_each_member's_sign": {"agree": 2, "disagree": 0}, "on_each_pair's_order": {"agree": 0, "disagree": 0, "too_close_to_tell": 1}, "mean_difference": 0.02, "mean_absolute_difference_as_percent_of_the_mean_size": 5.3, "mean_absolute_difference_in_changes_between_members_as_percent_of_their_mean_size": null}}}]}